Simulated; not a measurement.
{"formula": "Nb2IrS6", "space_group": "C2/m", "property": "one free layer's structure and bands, and the energy to peel it off the crystal", "method": {"name": "r²SCAN+rVV10", "program": "dft", "known_error": "In our tests its exfoliation energies lay within the wide scatter of measurements for three crystals and 35% under the one measurement for a fourth, and of gapless layers only graphene has been compared, whose work function it put 0.3 eV too low."}, "notes": ["The layer's values leave out spin–orbit coupling.", "The shortest contact between the crystal's layers is S–S.", "The layer was relaxed with about 14 Å of vacuum between its images, keeping its symmetry, and wasn't tested for distortions or unstable vibrations. Its cell is converged to about 0.3% by its stress, with any steps made between relaxations in fixed cells.", "The space group and the ground state are the bulk crystal's, as are the sizes of the errors in the later notes, though their warnings about the method hold for the layer too."], "values": {"exfoliation_energy_meV_per_Å2": 23.9, "exfoliation_energy_meV_per_atom": 77, "layer_band_gap_eV": 0.0, "layer_states_at_fermi_level_per_eV_per_atom": 0.27, "layer_work_function_eV": 6.04, "layer_magnetic_order": "none", "layer_thickness_between_outermost_nuclei_Å": 3.66, "layer_strain_when_freed_percent": {"least": -0.3, "greatest": 0.1}, "layer_spacing_in_the_crystal_Å": 5.92, "shortest_contact_between_layers_Å": 3.34}, "structure": {"free_layer": {"layer_group_in_its_standard_setting": "c2/m11", "cell": {"a": 3.213, "b": 9.193, "gamma": 100.06}, "columns": ["element", "x", "y", "height_Å"], "atoms": [["Ir", 0.0, 0.0, 0.0], ["Nb", 0.3505, 0.701, -0.449], ["Nb", 0.6495, 0.299, 0.449], ["S", 0.9214, 0.8429, -1.831], ["S", 0.1059, 0.2118, -1.293], ["S", 0.7574, 0.5149, -1.293], ["S", 0.2426, 0.4851, 1.293], ["S", 0.8941, 0.7882, 1.293], ["S", 0.0786, 0.1571, 1.831]], "relaxed_in": "r²SCAN+rVV10"}, "bulk_crystal": {"cell": {"a": 12.019, "b": 3.21, "c": 9.982, "beta": 116.42}, "sites": [["Ir", "2a", 0, 0, 0], ["Nb", "4i", 0.3171, 0, 0.7088], ["S", "4i", 0.0085, 0, 0.2363], ["S", "4i", 0.215, 0, 0.1232], ["S", "4i", 0.3396, 0, 0.4599]], "relaxed_in": "r²SCAN+rVV10", "starting_structure": "a calculated one from the Alexandria database"}}, "ground_state": {"method": "r²SCAN+rVV10", "program": "dft", "energy_above_hull_meV_per_atom": 90, "magnetic_order": "none"}, "run_times": {"this_property": ["r²SCAN+rVV10 single point, 15 runs (9 atoms): from 8 s (102 k-points, cell with vacuum) to 27 s (1,122 k-points) on 16 vCPUs (AMD EPYC), summing to 5.6 min.", "r²SCAN+rVV10 relaxation in a fixed cell, 4 runs (9 atoms, 102 k-points, cell with vacuum): from 14 s (5 steps) to 19 s (4 steps) on 16 vCPUs (AMD EPYC), summing to 67 s.", "r²SCAN+rVV10 single point with band energies (9 atoms, 102 k-points, bands at 164 k-points, cell with vacuum): 16 s on 16 vCPUs (AMD EPYC).", "Together these used 1.9 vCPU-hours."]}}